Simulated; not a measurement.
{"formula": "Sr2CuAg", "space_group": "Amm2", "property": "Bader charges", "method": {"name": "r²SCAN, with Bader's analysis of the density", "program": "our DFT code", "known_error": "In our tests on over 100 crystals, our DFT code's and VASP's mean charges of an element differed by 0.01 e in the median, and by about 0.3 e at most, in perchlorates, where our DFT code's match a calculation with all the electrons."}, "notes": ["A Bader charge is not an oxidation state: in a salt it's usually smaller, and in an alloy it also counts how the atoms share the space.", "Our own script averages the atoms' charges, and gives any maximum of the density on a bond between two like atoms of a non-metal or metalloid to those atoms.", "Electrons between the atoms, as in an electride, count as an atom's unless the density has a maximum there."], "structure": {"cell": {"a": 4.584, "b": 4.464, "c": 11.725}, "sites": [["Sr", "2a", 0, 0, 0], ["Sr", "2b", 0.5, 0, 0.2802], ["Cu", "2a", 0, 0, 0.7001], ["Ag", "2b", 0.5, 0, 0.5797]], "relaxed_in": "r²SCAN", "starting_structure": "a calculated one from the Alexandria database"}, "values": {"mean_charges_e": {"Sr": 1.25, "Cu": -1.16, "Ag": -1.35}, "mean_basin_volumes_Å3": {"Sr": 23.7, "Cu": 34.1, "Ag": 38.5}}, "ground_state": {"method": "r²SCAN", "program": "our DFT code", "energy_above_hull_meV_per_atom": 36, "magnetic_order": "none"}, "run_times": {"this_property": ["Our DFT code, r²SCAN single point with Bader charges (4 atoms, 1,920 k-points): 66 s on 4 vCPUs (AMD EPYC)."]}}